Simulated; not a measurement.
{"formula": "La3UO7", "space_group": "Cmcm", "property": "relaxed structure and formation energy", "method": {"name": "r²SCAN+U (U = 1 eV on uranium)", "program": "dft", "known_error": "On oxides and halides of Ce and uranium in our tests, it missed measured formation enthalpies by 0.04 eV per atom on average."}, "notes": ["A learned potential took the relaxation's first steps, and DFT finished it. No distortion of lower symmetry was looked for, except any that an order of spins or orbitals brings, so the crystal may be unstable against one.", "The values with spin–orbit coupling rest on a further run, with no atom moved and the spins started along c. All the others leave it out.", "The hull is built from a list of measured and predicted phases of these elements, in the same method. Most of those were relaxed by a learned potential and then loosely by DFT, which in a few left the potential's cell as it was.", "The energies of the metals with a U, and of O₂, F₂ and Cl₂, each have a shift that is fitted to measured formation enthalpies.", "A label such as La1 counts that element's sites, in the structure's order.", "Our list of phases has no other structure of this formula, so none was compared.", "The moments on uranium are the spins alone, without the orbital moment, which opposes the spin and is usually as large or larger. The real moments on uranium, and their order, may be quite different, or they may vanish.", "Uranium has no stable isotope, so this crystal is radioactive.", "The formation energy isn't corrected for spin–orbit coupling.", "In our tests on UO₂, CeO₂ and CeF₃, the gap in r²SCAN+U was about 1 to 3 eV too narrow (against the measured gaps in Chen and Kaltsoyannis, J. Phys. Chem. C 126, 11426, 2022; Lukens et al., Chemical Science, 2023; and Itoh et al., Journal of Luminescence, 2009).", "With spin–orbit coupling a gap in r²SCAN+U is usually too narrow, so it needn't be nearer the real one than the gap without.", "r²SCAN+U can choose the wrong magnetic order, or give one to a crystal that really has none."], "caution": "Some of these results are doubtful; see the notes after them.", "structure": {"cell": {"a": 7.88, "b": 11.267, "c": 8.058}, "sites": [["La", "4a", 0, 0, 0], ["La", "8g", 0.2345, 0.2639, 0.25], ["U", "4b", 0, 0.5, 0], ["O", "4c", 0, 0.1345, 0.25], ["O", "4c", 0, 0.4206, 0.25], ["O", "4c", 0, 0.8708, 0.25], ["O", "16h", 0.2028, 0.3773, 0.5281]], "relaxed_in": "r²SCAN+U (U = 1 eV on uranium)", "before_relaxation": {"source": "a calculated one from the Alexandria database", "space_group": "Cmcm", "cell": {"a": 7.903, "b": 11.289, "c": 8.071}, "sites": [["La", "4a", 0, 0, 0], ["La", "8g", 0.2346, 0.2637, 0.25], ["U", "4b", 0, 0.5, 0], ["O", "4c", 0, 0.1349, 0.25], ["O", "4c", 0, 0.4205, 0.25], ["O", "4c", 0, 0.8709, 0.25], ["O", "16h", 0.2027, 0.3773, 0.528]]}}, "values": {"formation_energy_eV_per_atom": -3.819, "energy_above_hull_meV_per_atom": 0, "band_gap_eV": 2.45, "gap_is_direct": true, "least_direct_gap_eV": 2.45, "density_g_per_cm3": 7.12, "volume_Å3_per_atom": 16.26, "magnetic_order": "ferromagnetic", "kind_of_order_is_decided_in_this_method": false, "net_moment_μB_per_formula_unit": 1.0, "band_gap_with_spin_orbit_eV": 2.2, "dimensions_of_bonding": 3, "is_polar": false, "nearest_neighbours_Å": {"U–O": 2.12, "La–O": 2.35}, "neighbours": {"La1": "8 O (2 at 2.49, 2 at 2.52 and 4 at 2.73 Å) [LaO₈ cube]", "La2": "7 O at 2.35 to 2.59 Å", "U": "6 O (4 at 2.12 and 2 at 2.20 Å) [UO₆ octahedron, angles 80 to 100°]", "O1 and O3": "4 La at 2.35 to 2.52 Å", "O2": "2 U at 2.20 Å (132° apart) and 2 La at 2.56 Å", "O4": "1 U at 2.12 Å and 3 La (1 at 2.44, 1 at 2.59 and 1 at 2.73 Å)"}, "shortest_distances_of_other_pairs_Å": {"La–La": 3.7, "La–U": 3.81}, "lowest_mixture_of_other_formulas": [{"formula": "La6UO12", "space_group": "R-3", "share_of_atoms": 0.864, "formation_energy_eV_per_atom": -3.782, "structure_is_from": "the Materials Project"}, {"formula": "UO2", "space_group": "Cmce", "share_of_atoms": 0.136, "formation_energy_eV_per_atom": -3.696, "structure_is_from": "our own calculations"}], "energy_above_that_mixture_meV_per_atom": -48}, "notes_on_the_results": {"notes": ["The lowest orders that were compared lie within 1 meV per magnetic atom of each other, so in this method the crystal would order only below about 10 K, if at all, unless other pairs of spins couple more strongly.", "Through its 8 O, La1 shares edges with 10 La and 2 U. Through its 7 O, La2 shares edges with 7 La and 2 U, and corners with 1 La and 2 U. Through its 6 O, U shares edges with 6 La, and corners with 4 La and 2 U (U–O–U 132°).", "The formation energy is relative to double hcp La, uranium's fitted energy and O₂'s fitted energy.", "The relaxed crystal is itself among the listed phases, one from Alexandria.", "The magnetic order is undecided, since the lowest states are too close to rank with confidence.", "Occupations of the f shells' natural orbitals, out of 1 for each spin, with U = 1 eV on uranium: U, majority 0.99, 0.27, 0.24, 0.18, 0.10, 0.08, 0.06 and minority 0.21, 0.18, 0.14, 0.09, 0.08, 0.06, 0.00. These 5f orbitals are found without spin–orbit coupling, which would mix them, so the real states are combinations of them.", "The electrons with a U may settle in several states, and this is the lowest that a search found in this cell.", "The band gap is direct, at Γ. Both edges of the gap belong to the majority spin."]}, "run_times": {"relaxation_and_ground_state": ["The learned potential PET-OMat, first guess at the structure, which DFT may not use (22 atoms): 17 s on 4 vCPUs (Intel Xeon).", "r²SCAN+U single point, 12 runs: from 22 s (22 atoms, 16 k-points, light settings) to 1.7 min (22 atoms, 36 k-points, spin-polarised) on 4 vCPUs (Intel Xeon), summing to 14 min.", "r²SCAN+U single point, 6 runs (spin-polarised): from 16 s (44 atoms, 18 k-points, light settings) to 87 s (44 atoms, 64 k-points) on 16 vCPUs, summing to 4.3 min.", "r²SCAN+U search for the lowest filling of the orbitals, 2 runs (22 atoms, 8 k-points, spin-polarised, light settings): 30 to 43 s each on 4 vCPUs (Intel Xeon).", "r²SCAN+U relaxation (22 atoms, 36 k-points, spin-polarised, 8 steps): 3.2 min on 16 vCPUs (Intel Xeon).", "r²SCAN+U single point with band energies, 3 runs (22 atoms, spin-polarised): from 25 s (16 k-points, bands at 11 k-points) to 70 s (128 k-points, bands at 52 k-points) on 16 vCPUs, summing to 2.1 min.", "r²SCAN+U+SOC single point with band energies, 2 runs (22 atoms, 16 k-points): 68 s (bands at 11 k-points) and 6.1 min (with a search for the band edges over many further k-points) on 16 vCPUs (AMD EPYC).", "Together these used 5.5 vCPU-hours."]}}